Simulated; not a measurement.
{"formula": "SrAg3F12", "space_group": "R-3c", "property": "magnetic moments under pressure", "method": {"name": "r²SCAN, from cells of slightly less and more volume with the shape and atoms relaxed, at 0 K", "program": "dft", "known_error": "In our tests of r²SCAN on three strongly magnetic metals, the net moment's fall with pressure was within 12% of the measured one in two of them, but three times too small in YFe₂, and in 29 crystals whose d ln m/d ln V was 1 or more, another meta-GGA found no magnetic order in half, and typically differed by a factor of two in the rest."}, "notes": ["The remaining notes are on the crystal's structure and ground state.", "Without a U, r²SCAN can turn an insulating oxide or halide with moments into a metal.", "r²SCAN can give a metal moments that are too large, or that the real one lacks, and can choose the wrong order."], "caution": "Some of these results are doubtful; see the notes after them.", "structure": {"cell": {"a": 10.175, "c": 14.577}, "sites": [["Ag", "18e", 0.3598, 0, 0.25], ["Sr", "6a", 0, 0, 0.25], ["F", "36f", 0.0379, 0.5179, 0.4181], ["F", "36f", 0.0807, 0.1794, 0.5906]], "relaxed_in": "r²SCAN", "starting_structure": "a calculated one from the Alexandria database"}, "values": {"log_moment_slope_with_log_volume": 0.06, "hydrostatic_bulk_modulus_GPa": 24.4}, "ground_state": {"method": "r²SCAN", "program": "dft", "energy_above_hull_meV_per_atom": 58, "magnetic_order": "ferromagnetic", "kind_of_order_is_decided_in_this_method": false}, "notes_on_the_results": {"notes": ["With 2% less and more volume (steps of 0.02 in ln V), and the shape and atoms relaxed, in the same magnetic order, the pressure changes by +0.53 and −0.45 GPa, which is a bulk modulus of 24.4 GPa. Each 1% of volume changes a by 0.27% and c by 0.46%.", "The integral of the spin density's size, which is 0.07 μB per atom, changes by −0.12% when squeezed and by +0.10% when stretched, so d ln m/d ln V is 0.06. The net moment doesn't change.", "In this method a strain lowers the structure's energy, so it is mechanically unstable, and these results are for it with its symmetry kept.", "The remaining notes are on the crystal's structure and ground state.", "The crystal's relaxation began in space group R3c with 32 atoms in the primitive cell, and ended within 0.03 Å of the higher symmetry of space group R-3c.", "The magnetic order is undecided, since a rougher run with opposed spins, which are slight within the atomic spheres, ended near or below parallel spins and wasn't followed up.", "The ground state's Fermi level lies less than 0.1 eV below a gap of about 2.0 eV, with 2 holes between them for every 32 atoms."]}, "run_times": {"this_property": ["r²SCAN relaxation in a fixed cell, 5 runs (32 atoms, 200 k-points, spin-polarised): from 43 s (1 step) to 2.9 min (4 steps) on 16 vCPUs, summing to 9.7 min."]}}